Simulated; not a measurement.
{"formula": "C16H28Cl2N4NiO8", "space_group": "P-1", "property": "band gap", "method": {"name": "HSE06, without phonons or spin–orbit coupling, but for the values that name the coupling", "program": "dft", "known_error": "In our tests on crystals of molecules or rare-gas atoms, HSE06's gap was 2 to 4.6 eV narrower than our G₀W₀'s and 3.8 narrower than one measured band gap, though 0.3 above one edge of absorption."}, "notes": ["If this gap lies between the filled and the empty d levels of Ni, HSE06 may overstate it, since in pyrite it sets such levels over 1 eV farther apart than GW does (Zhang and Jiang, 2021, Front. Chem. 9, 747972).", "Coordinates of k are in the reciprocal axes of the conventional cell."], "values": {"band_gap_eV": 4.85, "gap_type": "indirect, but nearly direct", "valence_top_at": "zone-boundary point k = (0.5, 0, −0.5)", "conduction_bottom_at": "Γ", "least_direct_gap_eV": 4.86, "least_direct_gap_at": "Γ", "band_gap_with_spin_orbit_eV": 4.83}, "structure": {"cell": {"a": 6.68, "b": 8.779, "c": 9.732, "alpha": 99.14, "beta": 90.58, "gamma": 110.95}, "sites": [["N", "2i", 0.0123, 0.818, 0.8748], ["N", "2i", 0.1386, 0.9277, 0.1296], ["H", "2i", -0.1116, 0.3142, 0.4325], ["H", "2i", 0.0916, 1.0143, 0.6635], ["H", "2i", 0.0797, 0.4086, 0.0524], ["H", "2i", 0.1553, 0.428, 0.4041], ["H", "2i", 0.0573, 0.5622, 0.7009], ["H", "2i", 0.117, 0.1492, 0.4409], ["H", "2i", 0.1172, 0.8062, 0.3719], ["H", "2i", 0.1867, 0.6596, 0.896], ["H", "2i", 0.2109, 0.7224, 0.1563], ["H", "2i", 0.3112, 0.9867, 0.4719], ["H", "2i", 0.3931, 0.8692, 0.3359], ["H", "2i", 0.4162, 0.2367, 0.1808], ["H", "2i", 0.445, 0.8927, 0.7823], ["H", "2i", 0.5034, 0.7589, 0.6441], ["Ni", "1a", 0, 0, 0], ["C", "2i", -0.0041, 0.357, 0.3512], ["C", "2i", 0.0122, 0.2098, 0.2591], ["C", "2i", 0.0653, 0.7011, 0.9466], ["C", "2i", 0.0597, 0.0896, 0.3335], ["C", "2i", 0.1454, 0.7839, 0.0897], ["C", "2i", 0.2261, 0.0216, 0.2706], ["C", "2i", 0.2641, 0.9126, 0.3677], ["C", "2i", 0.437, 0.1612, 0.2547], ["O", "2i", 0.2565, 0.434, 0.8244], ["O", "2i", 0.3494, 0.2794, 0.6305], ["O", "2i", 0.3691, 0.2135, 0.8562], ["O", "2i", 0.3799, 0.5388, 0.199], ["Cl", "2i", 0.3989, 0.3473, 0.7786]], "relaxed_in": "r²SCAN+rVV10", "starting_structure": "a measured one from the Crystallography Open Database"}, "ground_state": {"method": "r²SCAN+rVV10", "program": "dft", "energy_above_hull_meV_per_atom": 457, "band_gap_eV": 2.49, "magnetic_order": "none"}, "notes_on_the_results": {"notes": ["The gap with spin–orbit coupling is HSE06's, less the 0.02 eV that the coupling takes from the gap in r²SCAN on this structure.", "The remaining notes are on the crystal's structure and ground state.", "Its volume ends 8% smaller than in the measured structure from which it began. The calculation leaves out thermal and zero-point expansion."]}, "run_times": {"this_property": ["HSE06 single point with band energies (59 atoms, 24 k-points, bands at 4 k-points): 65 s on 32 vCPUs (Intel Xeon).", "r²SCAN single point, 2 runs (59 atoms): 17 s (24 k-points) and 26 s (80 k-points) on 16 vCPUs (Intel Xeon).", "r²SCAN single point with band energies, 2 runs (59 atoms, 24 k-points): 17 s (bands at 45 k-points) and 23 s (bands at 78 k-points) on 16 vCPUs (Intel Xeon).", "r²SCAN+SOC single point with band energies (59 atoms, 24 k-points, with a search for the band edges over many further k-points): 43 s on 16 vCPUs (Intel Xeon).", "Together these used 68 vCPU-minutes.", "Of these, the runs added for a study of the band edges with spin–orbit coupling (methods run: r²SCAN, r²SCAN+SOC) used 34 vCPU-minutes.", "A calculation may also rest on runs that weren't added for it."]}}